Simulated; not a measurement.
{"formula": "Mg2Rh2IrZn5", "space_group": "P4/mbm", "property": "relaxed structure and formation energy", "method": {"name": "r²SCAN", "program": "dft", "known_error": "On alloys and other crystals with few anions or none in our tests, it missed measured formation enthalpies by 0.05 eV per atom and volumes by 1.5% on average. Its competing phases and elements may have used any of our builds. Put on one zero, their energies agreed within 0.13 meV per atom in nine of ten, but about one magnetic run in fifty ended in another state."}, "notes": ["A learned potential took the relaxation's first steps, and DFT finished it. No distortion of lower symmetry was looked for, except any that an order of spins or orbitals brings, so the crystal may be unstable against one.", "The values with spin–orbit coupling rest on a further run, with no atom moved. All the others leave it out.", "The hull is built from a list of measured and predicted phases of these elements, in the same method. Most of those were relaxed by a learned potential and then loosely by DFT, which in a few left the potential's cell as it was.", "In our tests the cohesive energies of 22 transition metals missed by 0.4 eV per atom on average, and a compound carries its elements' errors in proportion.", "The states at the Fermi level are averaged over about 0.1 eV.", "A label such as Zn1 counts that element's sites, in the structure's order.", "The formation energy is relative to hcp Mg, fcc Rh, fcc Ir and hcp Zn.", "Our list of phases has no other structure of this formula, so none was compared."], "structure": {"cell": {"a": 8.802, "c": 3.902}, "sites": [["Mg", "4g", 0.1712, 0.6712, 0], ["Rh", "4g", 0.3742, 0.8742, 0], ["Ir", "2a", 0, 0, 0], ["Zn", "2c", 0, 0.5, 0.5], ["Zn", "8j", 0.071, 0.1949, 0.5]], "relaxed_in": "r²SCAN", "before_relaxation": {"source": "a calculated one from the Alexandria database", "space_group": "P4/mbm", "cell": {"a": 8.933, "c": 3.93}, "sites": [["Mg", "4g", 0.1712, 0.6712, 0], ["Rh", "4g", 0.3746, 0.8746, 0], ["Ir", "2a", 0, 0, 0], ["Zn", "2c", 0, 0.5, 0.5], ["Zn", "8j", 0.0724, 0.194, 0.5]]}}, "values": {"formation_energy_eV_per_atom": -0.335, "energy_above_hull_meV_per_atom": 84, "cohesive_energy_eV_per_atom": 3.21, "band_gap_eV": 0.0, "states_at_fermi_level_per_eV_per_atom": 0.48, "unenhanced_sommerfeld_coefficient_mJ_per_K2_per_mol_of_atoms": 1.12, "density_g_per_cm3": 8.5, "volume_Å3_per_atom": 15.12, "magnetic_order": "none", "formation_energy_with_spin_orbit_eV_per_atom": -0.331, "band_gap_with_spin_orbit_eV": 0.0, "states_at_fermi_level_with_spin_orbit_per_eV_per_atom": 0.45, "dimensions_of_bonding": 3, "is_polar": false, "nearest_neighbours_Å": {"Rh–Zn": 2.5, "Mg–Rh": 2.53, "Ir–Zn": 2.67}, "neighbours": {"Mg": "3 Rh (1 at 2.53 and 2 at 2.64 Å), 10 Zn (2 at 2.89, 4 at 3.00 and 4 at 3.12 Å) and 2 Ir at 3.26 Å", "Rh": "6 Zn (2 at 2.50 and 4 at 2.55 Å), 3 Mg (1 at 2.53 and 2 at 2.64 Å) and 1 Rh at 3.13 Å", "Ir": "8 Zn at 2.67 Å and 4 Mg at 3.26 Å", "Zn1": "4 Rh at 2.50 Å, 4 Zn at 2.76 Å and 4 Mg at 2.89 Å", "Zn2": "2 Rh at 2.55 Å, 4 Zn (2 at 2.58, 1 at 2.76 and 1 at 2.91 Å), 2 Ir at 2.67 Å and 4 Mg (2 at 3.00 and 2 at 3.12 Å)"}, "shortest_distances_of_other_pairs_Å": {"Rh–Ir": 3.47, "Mg–Mg": 3.9, "Ir–Ir": 3.9}, "lowest_mixture_of_other_formulas": [{"formula": "RhZn2", "space_group": "Cmcm", "share_of_atoms": 0.6, "formation_energy_eV_per_atom": -0.428, "structure_is_from": "Alexandria"}, {"formula": "Mg2IrZn", "space_group": "Cmcm", "share_of_atoms": 0.4, "formation_energy_eV_per_atom": -0.406, "structure_is_by_analogy": true}], "energy_above_that_mixture_meV_per_atom": 84}, "notes_on_the_results": {"notes": ["No lower state came from starting with parallel or opposed spins."]}, "run_times": {"relaxation_and_ground_state": ["The learned potential PET-MAD, first guess at the structure, which DFT may not use (20 atoms): 11 s on 4 vCPUs (AMD EPYC).", "r²SCAN single point, 6 runs (20 atoms): from 23 s (108 k-points, light settings) to 57 s (108 k-points, spin-polarised, light settings) on 4 vCPUs (Intel Xeon), summing to 3.8 min.", "r²SCAN single point, 5 runs: from 13 s (20 atoms, 288 k-points) to 70 s (40 atoms, 48 k-points, spin-polarised, light settings) on 16 vCPUs (Intel Xeon), summing to 2.8 min.", "r²SCAN relaxation (20 atoms, 126 k-points, 6 steps): 27 s on 16 vCPUs (Intel Xeon).", "r²SCAN single point with band energies (20 atoms, 160 k-points, bands at 103 k-points): 23 s on 16 vCPUs (Intel Xeon).", "r²SCAN single point with density of states (20 atoms, 64 k-points, 512-point k-mesh for the density of states): 17 s on 16 vCPUs (Intel Xeon).", "r²SCAN+SOC single point with density of states (20 atoms, 64 k-points, 512-point k-mesh for the density of states): 75 s on 16 vCPUs (Intel Xeon).", "Together these used 99 vCPU-minutes."]}}